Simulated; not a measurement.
{"formula": "La2SeS2", "space_group": "P-3m1", "property": "orbital make-up of the electronic states", "method": {"name": "r²SCAN+rVV10, with Löwdin's projections of the states", "program": "our DFT code", "known_error": "In our tests on 61 crystals, our DFT code and VASP agreed within 0.05 eV on a centre and 1 point on a share nine times in ten, but another choice of orbitals often changes a share by 10 to 60% of itself, and typically moves a centre by 0.1 eV, or by 0.3 for an early metal's d and 0.7 for a metal's p."}, "notes": ["Our DFT code projects the states on free atoms' orbitals, made orthogonal by Löwdin's method, and our own script averages over energy, so counts and shares are approximate.", "A shell's centre is the mean energy of the middle 80% of its filled states, over all its element's atoms, and its marks are the means around their 10% and 90% points. Its count includes its share of the bonds, so a formally empty shell has one too.", "Energies are from the valence-band top, and states are counted down to −12 eV, or −17 for La 5d, Se 4p and S 3p. A shell may have gaps between its marks, so its centre is a mean and needn't be a level. Weight in a distant band can pull a mark far out, and the centre too.", "The shares of the highest filled and the lowest empty state are means over any states that are degenerate with them. Those within 0.3 eV can differ, since a flatter band nearby can outweigh that state.", "The rest of the states lies in shells that aren't named, such as most elements' outer s, or in no orbital, as between the atoms. Most metals' empty p shells aren't projected on, so their neighbours' counts and shares take in part of that weight.", "The d shell of La is wide enough to take in part of the neighbours' states, so its weight in the filled states can be too high.", "The f shell of La is empty in the free atom, so its count is mixed in from other states, and its weight in the filled states depends much on the projection.", "r²SCAN puts the empty f levels of La too low, so their share of the lowest empty states can be too high.", "These states are calculated without spin–orbit coupling, which would split Se 4p.", "The remaining notes are on the crystal's structure and ground state.", "The gap in r²SCAN+rVV10 is typically 20 to 30% too narrow, by our tests."], "caution": "The crystal's structure or ground state is in some doubt; see the notes after the results.", "values": {"filled_shells": {"La 5d": {"electrons_per_atom": 1.7, "centre_eV": null, "lower_mark_eV": null, "upper_mark_eV": -0.9}, "La 4f": {"electrons_per_atom": 0.2, "centre_eV": -1.27, "lower_mark_eV": -4.4, "upper_mark_eV": -0.5}, "Se 4p": {"electrons_per_atom": 4.8, "centre_eV": -1.53, "lower_mark_eV": -2.8, "upper_mark_eV": -0.6}, "S 3p": {"electrons_per_atom": 4.7, "centre_eV": -1.88, "lower_mark_eV": -3.1, "upper_mark_eV": -0.6}}, "shares_within_0.3_eV_of_the_valence_band_top_percent": {"S 3p": 51, "Se 4p": 35, "La 5d": 6, "La 4f": 5, "the rest": 2}, "shares_within_0.3_eV_of_the_conduction_band_bottom_percent": {"La 5d": 62, "La 4f": 24, "S 3p": 5, "Se 4p": 1, "the rest": 8}, "shares_of_the_highest_filled_state_percent": {"S 3p": 59, "Se 4p": 30, "La 4f": 7, "La 5d": 2, "the rest": 2}, "shares_of_the_lowest_empty_state_percent": {"La 5d": 78, "La 4f": 13, "S 3p": 3, "the rest": 7}}, "structure": {"cell": {"a": 4.666, "c": 7.375}, "sites": [["La", "2d", "1/3", "2/3", 0.2494], ["Se", "1a", 0, 0, 0], ["S", "2d", "1/3", "2/3", 0.6429]], "relaxed_in": "r²SCAN+rVV10", "starting_structure": "a calculated one, made by putting other elements into a structure from the Materials Project or the Crystallography Open Database and relaxing it with the learned potential PET-OMat"}, "ground_state": {"method": "r²SCAN+rVV10", "program": "our DFT code", "energy_above_hull_meV_per_atom": 34, "magnetic_order": "none"}, "notes_on_the_results": {"notes": ["Part of La 5d lies far down, among the s bands, which pull its lower mark down to −11.3 eV, and can pull its centre too, which comes out at −3.10 eV, so neither is given as a value.", "The remaining notes are on the crystal's structure and ground state.", "The crystal lies 34 meV per atom above another structure of this formula, one from our own calculations in space group Pnma."]}, "run_times": {"this_property": ["Our DFT code, r²SCAN+rVV10 single point with density of states (5 atoms, 144 k-points, 1,568-point k-mesh for the density of states): 6 s on 16 vCPUs (AMD EPYC)."]}}